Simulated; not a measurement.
{"film": "amorphous In–Ga–Zn oxide (In:Ga:Zn = 5:1:6)", "defect": "one H in an oxygen vacancy", "method": "Plane-wave PAW DFT in VASP 6.6.1, with the potentials In_d, Ga_d_GW, Zn, O and H, at 450 eV, in a periodic amorphous cell of about 72 metal atoms, made self-consistent at the one k-point (¼, ¼, ¼). Each run begins with a rough one in PBEsol, which in a charged cell gives a BRMIX warning, as it starts from neutral atoms. Every run is a single point at a structure that r²SCAN relaxed in our DFT code, in a cell that a learned potential had quenched. A defect's structure is a minimum from a search about one site. It needn't be the lowest there, nor its charge the stable one. The cell has one defect for about 100 O, and a uniform background cancels any charge. Its O are matched to the perfect film's by the least movement, which also names any vacant site, and a distance from the defect is from the nearest of that site and its H. r²SCAN and LAK are meta-GGAs, and HSE06 is a screened hybrid. A shift is a core electron's binding energy, as XPS sees it, less its element's mean in the perfect cell. An initial-state shift has no hole, and is that of the depth of r²SCAN's 1s level, for the metals too. A shift with the hole comes from the cost in total energy of taking an electron from one atom's O 1s, In 3d, Ga 2p or Zn 2p shell and out of the cell, while the valence electrons relax, without spin, and the atoms and the other core electrons are held. That cost less the 1s level's depth is set against its mean over eight O, or two atoms of that metal, drawn at random from the perfect cell, and the difference is added to the initial-state shift. A defect's cell is aligned with the perfect one on the levels of the half of the atoms that lie furthest from the defect. The atoms described are any hydroxyl's O, the nearest metal to any H on metal and, where electrons are trapped, the nearby metal or pair of metals whose spheres gain most s electrons in r²SCAN. Beside an H, those must also match the metals that hold the electrons in our DFT code. If that leaves no O or no metal, the most changed one is added, which is that within 4 Å whose 1s level the defect moves most, up or down. In, Ga and Zn count as bonded to O within 2.65, 2.35 and 2.5 Å, and to H within 2.45, 2.2 and 2.25, and H to O within 1.3.", "film's_making": "The film is modelled by 7 cubic, periodic and stoichiometric cells of 162 atoms, with no surface and no hydrogen of their own. A learned potential cooled each from a melt, at 10 K/ps from 1,900 to 700 K, at no pressure. 1 more of this film's cells was dropped for beginning to crystallise. r²SCAN relaxed the cells to zero pressure, though a cube keeps a shear stress of about 1 GPa, and aged them: it put a vacancy (neutral, and +2) or a proton at each O, or a hydride beside each metal atom, relaxed, undid that and relaxed again, and kept any form that was over 0.04 eV lower with no O–O or metal–metal bond. A wider search can still find lower ones. A sputtered or ALD film isn't made so, and its structure may differ.", "known_errors": "An initial-state shift can have the wrong sign beside a defect: in our first 450 or so defects, r²SCAN's hole added 0.4 to 1.0 eV at a hydroxyl, and took 0.3 to 1.0 eV from a metal with trapped electrons, 0.2 ± 0.1 from a hydride's metal and 0.1 ± 0.2 from an O beside a vacancy. Beside a charged defect that was alone, with no free carriers, the shifts would be roughly 0.2 eV higher for each positive charge and lower for each negative one, which can be 100% of them, and that isn't added. The few drawn atoms leave the zero of the shifts with a hole unsure by about 0.04 eV, or 8% of a shift of 0.5 eV. In five defects' cells, a cutoff of 600 eV or four k-points moved r²SCAN's shifts by at most 0.01 eV, or 2% of their mean size. Between gases, such shifts were within about 5% of those of PySCF with all electrons, though each metal had only two or three gases. No larger cell was tried, and no second code has repeated a film.", "lab_check": "Against hydroxyls' measured O 1s shifts in eight crystalline hydroxides and oxyhydroxides, r²SCAN's were 14% (0.16 eV) off on average, mostly too small, which passes our bar of 25%. LAK's and HSE06's were 12% off. In amorphous InGaZnO₄, ZnGa₂O₄ and ZnAl₂O₄, seven separations of O 1s from a metal's line, less the same in that metal's own oxide, were 92% (0.23 eV) off in r²SCAN, which misses that bar, though the sources themselves scatter by 0.1 to 0.3 eV. The shifts of metal–metal bonds in GaSe and InSe had the right sign and were 33% too small, but are too few for a test. No shift at a vacancy or a hydride was checked.", "series": "XPS shifts: single H atoms in oxygen vacancies in amorphous In–Ga–Zn oxide (In:Ga:Zn = 5:1:6)", "cell": {"name": "cell 2, site 109", "atoms_with_no_defect": "In30 Ga6 Zn36 O90", "side_Å": 12.76, "film's_density_g/cm³": 6.14}, "charge": "+1", "hydrogen_is": "H on metal", "metals_about_the_vacant_site_in_the_perfect_film": "InGaZn2", "atoms_within_4_Å_of_the_defect_or_described_below,_by_their_numbers_in_this_cell,_xyz_in_Å": "the vacant site: -0.16 0.30 0.20; H 161: 0.00 0.00 0.00; Zn 42: -0.98 -0.29 -1.42; In 29: 1.76 0.66 0.21; O 109: -1.86 1.46 -1.54; O 139: -2.19 1.82 1.46; O 115: 2.02 -0.99 1.73; Ga 31: -1.85 2.61 -0.13; O 116: 1.65 1.72 -1.68; O 120: 2.62 -0.83 -1.15; O 89: -1.36 -2.23 -1.72; O 151: -0.20 3.45 -0.06; O 141: 0.03 -0.44 -3.15; O 130: 1.76 2.33 1.79; Zn 68: 1.00 -0.70 3.30; Zn 36: 1.91 0.16 -2.91; Zn 46: -0.60 -3.41 -0.44; Zn 52: 0.29 3.08 -1.97; Zn 54: 2.10 -2.75 -1.43; O 138: 1.21 -3.56 0.07; O 74: -1.55 -3.23 1.17; Zn 66: 1.64 -3.08 1.88", "about_this_form": ["The film doesn't go back once this defect is undone, so its changes include a lasting rearrangement."], "atoms": [{"line": "O 1s of atom 74", "is": "the most changed O within 4 Å", "neighbours_(and_how_many_O_each_metal_has)": "Zn at 1.88 Å (4 O), In at 2.02 Å (5 O), In at 2.12 Å (6 O)", "from_the_defect_Å": 3.77, "in_the_perfect_film": "Zn at 1.97 Å (4 O), Zn at 1.97 Å (4 O), In at 2.08 Å (5 O), Zn at 2.19 Å (5 O)", "moved_from_there_Å": 1.4, "initial-state_shift_in_r²SCAN_eV": -0.77, "of_which_the_change_from_the_perfect_film_eV": -0.74, "shift_with_the_hole_eV": {"r²SCAN": -0.67, "LAK": -0.67, "HSE06": -0.68}}, {"line": "Zn 2p of atom 42", "is": "the nearest metal to an H on metal", "neighbours": "O at 1.96, 1.99 and 2.01 Å; H at 1.75 Å; nearest metal Zn at 3.23 Å", "from_the_defect_Å": 1.75, "in_the_perfect_film": "O at 1.94, 1.95, 1.99 and 2.12 Å; nearest metal Ga at 2.79 Å", "moved_from_there_Å": 0.21, "initial-state_shift_in_r²SCAN_eV": 0.43, "of_which_the_change_from_the_perfect_film_eV": 0.39, "shift_with_the_hole_eV": {"r²SCAN": 0.2, "LAK": 0.16, "HSE06": 0.17}}], "other_atoms_within_4_Å": {"columns": "the atom (and its neighbours), its distance from the defect in Å, its initial-state shift in r²SCAN, and the change in that from the perfect film, in eV", "rows": ["In 29 (5 O and 1 H, was 6 O) 1.89 0.42 0.50", "O 109 (GaZn2) 2.70 -0.16 0.04", "O 139 (InGaZn) 2.83 -0.21 -0.06", "O 115 (InGaZn2) 2.84 0.81 0.66", "Ga 31 (4 O) 2.88 0.04 0.21", "O 116 (InZn3) 2.92 0.06 0.07", "O 120 (InGaZn2) 2.98 0.11 0.03", "O 89 (InZn3) 3.12 -0.07 -0.04", "O 151 (InGaZn2) 3.17 0.00 -0.01", "O 141 (In2Zn2) 3.18 -0.04 0.01", "O 130 (In3Zn) 3.21 0.24 0.12", "Zn 68 (3 O, was 4 O) 3.45 1.46 1.13", "Zn 36 (5 O) 3.49 0.03 0.07", "Zn 46 (4 O) 3.50 -0.36 -0.35", "Zn 52 (4 O) 3.56 -0.03 -0.03", "Zn 54 (4 O) 3.75 -0.02 0.22", "O 138 (Zn4) 3.76 0.18 0.52", "Zn 66 (4 O, was 5 O) 3.97 0.72 0.42"]}, "initial-state_shifts_in_r²SCAN_of_the_cell's_89_O": {"mean_change_from_the_perfect_film_of_the_11_within_4_Å_eV": 0.05, "greatest_eV": {"here": 1.02, "at_the_same_sites_in_the_perfect_film": 0.75}, "number_over_+0.8_eV": {"here": 2, "at_the_same_sites_in_the_perfect_film": 0}}, "rough_addition_to_the_shifts_beside_the_defect_if_it_were_alone,_with_no_background_or_free_carriers,_as_a_point_charge_in_the_film's_calculated_static_permittivity_eV": 0.19, "mean_seconds_for_one_hole_on_16_vCPUs,_with_the_last_two_starting_from_r²SCAN's_orbitals": {"the start in PBEsol": 212, "r²SCAN": 376, "LAK": 464, "HSE06": 2650}, "run_times": ["r²SCAN ground state, with core levels and field gradients, in VASP, 2 runs (162 atoms): 353 to 599 s each on 16 vCPUs (AMD EPYC).", "single points with a core hole in r²SCAN, then LAK, then HSE06, in VASP, 2 runs (162 atoms): 3,510 to 3,899 s each on 16 vCPUs (AMD EPYC, Intel Xeon).", "LAK ground state, with core levels and field gradients, in VASP (162 atoms): 907 s on 16 vCPUs (AMD EPYC).", "HSE06 ground state, with core levels and field gradients, in VASP (162 atoms): 1,999 s on 16 vCPUs (Intel Xeon)."]}